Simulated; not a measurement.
{"formula": "TaNb3Se8", "space_group": "Pm", "property": "electric field gradients and quadrupole couplings", "method": {"name": "r²SCAN+rVV10", "program": "dft", "known_error": "In our tests on 74 crystals, none a known magnet or with a U, 83 quadrupole couplings lay typically 10% from the measured ones, but small ones can be far off, and in four salts with nearly degenerate d orbitals Fe's Mössbauer splittings were mostly 1.6 to 3 times too large."}, "notes": ["The gradients are for atoms at rest. Vzz is the tensor's principal value of largest size. A coupling is the size of eQVzz/h, for the isotope's tabulated quadrupole moment Q (Stone, IAEA, INDC(NDS)-0833, 2021). A site's number counts its element's sites in the structure's order.", "Spin–orbit coupling is left out, which can move the gradients at and beside Ta. In our tests it moved some heavy elements' by next to nothing, and Bi's in Bi₂Se₃ by over half.", "The gradients are those of the magnetic state, whose order, uneven filling of the orbitals or slight distortion can give a site a gradient or an asymmetry that the structure's symmetry forbids. Where it makes a site's atoms differ, the largest is given. An NQR line leaves out the hyperfine field of that order, which would split it.", "The remaining notes are on the crystal's structure and ground state.", "The ground state's band edges weren't searched for again with spin–orbit coupling, so its gap with that may be too wide. The ground state's two gaps alone don't show whether spin–orbit coupling has inverted the bands.", "r²SCAN+rVV10 can choose the wrong magnetic order, or give one to a crystal that really has none."], "caution": "The crystal's structure or ground state is in some doubt; see the notes after the results.", "values": {"sites": {"Ta": {"Vzz_1e21_V_per_m2": -18.8, "asymmetry": 0.11, "isotope": "181Ta", "quadrupole_coupling_size_MHz": 1442, "highest_NQR_line_MHz": 309}, "Nb1": {"Vzz_1e21_V_per_m2": -7.86, "asymmetry": 0.06, "Vzz_axis": "at 50° to its shortest bond (to Se)", "isotope": "93Nb", "quadrupole_coupling_size_MHz": 60.8, "highest_NQR_line_MHz": 10.1}, "Nb2": {"Vzz_1e21_V_per_m2": -7.55, "asymmetry": 0.14, "Vzz_axis": "at 50° to its shortest bond (to Se)", "isotope": "93Nb", "quadrupole_coupling_size_MHz": 58.4, "highest_NQR_line_MHz": 9.72}, "Nb3": {"Vzz_1e21_V_per_m2": -7.47, "asymmetry": 0.15, "Vzz_axis": "at 50° to its shortest bond (to Se)", "isotope": "93Nb", "quadrupole_coupling_size_MHz": 57.8, "highest_NQR_line_MHz": 9.61}, "Se1": {"Vzz_1e21_V_per_m2": -6.21, "asymmetry": 0.23}, "Se2": {"Vzz_1e21_V_per_m2": -6.5, "asymmetry": 0.22}, "Se3": {"Vzz_1e21_V_per_m2": -6.18, "asymmetry": 0.06}, "Se4": {"Vzz_1e21_V_per_m2": -6.18, "asymmetry": 0.06}, "Se5": {"Vzz_1e21_V_per_m2": -6.54, "asymmetry": 0.02}, "Se6": {"Vzz_1e21_V_per_m2": -6.84, "asymmetry": 0.02}, "Se7": {"Vzz_1e21_V_per_m2": -6.13, "asymmetry": 0.22}, "Se8": {"Vzz_1e21_V_per_m2": -6.23, "asymmetry": 0.22}}}, "structure": {"cell": {"a": 5.997, "b": 3.466, "c": 13.096, "beta": 98.81}, "sites": [["Ta", "1a", 0, 0, 0], ["Nb", "1a", 0.4962, 0, 0.4999], ["Nb", "1b", 0.495, 0.5, 0.9999], ["Nb", "1b", 0.9989, 0.5, 0.5], ["Se", "1a", 0.2846, 0, 0.87], ["Se", "1a", 0.3716, 0, 0.1295], ["Se", "1a", 0.7874, 0, 0.3712], ["Se", "1a", 0.8732, 0, 0.6282], ["Se", "1b", 0.2865, 0.5, 0.3701], ["Se", "1b", 0.3734, 0.5, 0.6294], ["Se", "1b", 0.7891, 0.5, 0.8719], ["Se", "1b", 0.8744, 0.5, 0.1276]], "relaxed_in": "r²SCAN+rVV10", "starting_structure": "a guess, made by putting other elements into another crystal's structure, and relaxing or resizing it with learned potentials"}, "ground_state": {"method": "r²SCAN+rVV10", "program": "dft", "energy_above_hull_meV_per_atom": 0, "magnetic_order": "antiferromagnetic"}, "notes_on_the_results": {"notes": ["By Löwdin's projections, Nb1's d orbitals hold 4.07 electrons, and dxy + dx²−y² − (dxz + dyz)/2 − dz² is −0.04, with z along the axis of Vzz; Nb2's d orbitals hold 4.08 electrons, and dxy + dx²−y² − (dxz + dyz)/2 − dz² is −0.04, with z along the axis of Vzz; Nb3's d orbitals hold 4.07 electrons, and dxy + dx²−y² − (dxz + dyz)/2 − dz² is −0.02, with z along the axis of Vzz. These counts move charge from anions to cations, so they compare only between sites with like neighbours, and to about 0.03 electron. A positive imbalance makes Vzz more positive, but uneven p orbitals, which aren't counted, often outweigh it.", "The remaining notes are on the crystal's structure and ground state.", "Calculated moments can open a gap as narrow as this crystal's in one that is really a metal, as r²SCAN's do in TaSe₂, though a real gap may also be wider."]}, "run_times": {"this_property": ["r²SCAN+rVV10 single point with electric field gradients (24 atoms, 160 k-points, spin-polarised): 3.4 min on 16 vCPUs (AMD EPYC).", "r²SCAN+rVV10 single point (24 atoms, 160 k-points, spin-polarised): 3.7 min on 16 vCPUs (AMD EPYC).", "Together these used 1.9 vCPU-hours."]}}